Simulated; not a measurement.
{"formula": "Zr4AgN2", "space_group": "Cmcm", "property": "electric field gradients and quadrupole couplings", "method": {"name": "r²SCAN", "program": "dft", "known_error": "In our tests on 74 crystals, 83 quadrupole couplings of various elements lay typically 10% from the measured ones, and within 25% four times in five, though small ones can be far off."}, "notes": ["The gradients are for atoms at rest. Vzz is the tensor's principal value of largest size. A coupling is the size of eQVzz/h, for the isotope's tabulated quadrupole moment Q (Stone, IAEA, INDC(NDS)-0833, 2021). A site's number counts its element's sites in the structure's order."], "caution": "Some of these results are doubtful; see the notes after them.", "values": {"sites": {"Zr1": {"Vzz_1e21_V_per_m2": 4.64, "asymmetry": 0.1, "isotope": "91Zr", "quadrupole_coupling_size_MHz": 19.7, "highest_NQR_line_MHz": 5.91}, "Zr2": {"Vzz_1e21_V_per_m2": 4.13, "asymmetry": 0.41, "isotope": "91Zr", "quadrupole_coupling_size_MHz": 17.6, "highest_NQR_line_MHz": 5.12}, "Zr3": {"Vzz_1e21_V_per_m2": 1.55, "asymmetry": 0.21, "isotope": "91Zr", "quadrupole_coupling_size_MHz": 6.6, "highest_NQR_line_MHz": 1.96}, "Ag": {"Vzz_1e21_V_per_m2": 9.3, "asymmetry": 0.65}, "N": {"Vzz_1e21_V_per_m2": 0.18, "asymmetry": 0.73, "Vzz_axis": "along a", "isotope": "14N", "quadrupole_coupling_size_MHz": 0.089, "highest_NQR_line_MHz": 0.083}}}, "structure": {"cell": {"a": 3.346, "b": 11.317, "c": 11.877}, "sites": [["Zr", "4a", 0, 0, 0], ["Zr", "4c", 0, 0.4194, 0.25], ["Zr", "8f", 0, 0.2578, 0.603], ["Ag", "4c", 0, 0.115, 0.25], ["N", "8f", 0, 0.3678, 0.0613]], "relaxed_in": "r²SCAN", "starting_structure": "a calculated one from the Alexandria database"}, "ground_state": {"method": "r²SCAN", "program": "dft", "energy_above_hull_meV_per_atom": 32, "magnetic_order": "none"}, "notes_on_the_results": {"notes": ["By Löwdin's projections, N's p orbital along the axis of Vzz holds 1.40 electrons, and the two across it 1.41 each on average. These counts move charge from anions to cations, so they compare only between sites with like neighbours, and to about 0.03 electron. In our tests an imbalance of under 0.2 electron followed the gradient poorly.", "At Zr1, Zr2, Zr3 and Ag, a coarser mesh of k-points may change the gradient by up to a quarter, or by 0.04 × 10²¹ V/m² where it is small."]}, "run_times": {"this_property": ["r²SCAN single point with electric field gradients, 2 runs (14 atoms): 13 s (450 k-points) and 16 s (882 k-points) on 16 vCPUs (AMD EPYC).", "r²SCAN single point (14 atoms, 450 k-points): 18 s on 16 vCPUs (AMD EPYC).", "Together these used 13 vCPU-minutes."]}}